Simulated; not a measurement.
{"formula": "Sb3PoBr7", "space_group": "Cm", "property": "orbital make-up of the electronic states", "method": {"name": "r²SCAN+rVV10, with Löwdin's projections of the states", "program": "our DFT code", "known_error": "In our tests on 61 crystals, our DFT code and VASP agreed within 0.05 eV on a centre and 1 point on a share nine times in ten, but another choice of orbitals often changes a share by 10 to 60% of itself, and typically moves a centre by 0.1 eV, or by 0.3 for an early metal's d and 0.7 for a metal's p."}, "notes": ["Our DFT code projects the states on free atoms' orbitals, made orthogonal by Löwdin's method, and our own script averages over energy, so counts and shares are approximate.", "A shell's centre is the mean energy of the middle 80% of its filled states, over all its element's atoms, and its marks are the means around their 10% and 90% points. Its count includes its share of the bonds, so a formally empty shell has one too.", "Energies are from the valence-band top, and states are counted down to −17 eV. A shell may have gaps between its marks, so its centre is a mean and needn't be a level. Weight in a distant band can pull a mark far out, and the centre too.", "The shares of the highest filled and the lowest empty state are means over any states that are degenerate with them. Those within 0.3 eV can differ, since a flatter band nearby can outweigh that state.", "The rest of the states lies in shells that aren't named, such as most elements' outer s, or in no orbital, as between the atoms.", "These states are calculated without spin–orbit coupling, which would split Br 4p, Po 6p and Sb 5p.", "The remaining notes are on the crystal's structure and ground state.", "Nearly all the compounds of Po from which the hull is built are copies of like elements' compounds, so a missing competing phase is likelier than usual.", "Without spin–orbit coupling, the gap in r²SCAN+rVV10 of a compound of Pb, Bi or Po can be far wider than the real one, as it is in PbTe and Bi₂Te₃.", "With spin–orbit coupling a gap in r²SCAN+rVV10 is usually too narrow, so it needn't be nearer the real one than the gap without."], "values": {"filled_shells": {"Sb 5s": {"electrons_per_atom": 2.0, "centre_eV": -8.1, "lower_mark_eV": -11.4, "upper_mark_eV": -0.9}, "Sb 5p": {"electrons_per_atom": 2.3, "centre_eV": null, "lower_mark_eV": null, "upper_mark_eV": -1.7}, "Po 6p": {"electrons_per_atom": 4.0, "centre_eV": -1.94, "lower_mark_eV": -5.6, "upper_mark_eV": -0.3}, "Br 4p": {"electrons_per_atom": 5.3, "centre_eV": -2.53, "lower_mark_eV": -4.4, "upper_mark_eV": -1.2}}, "shares_within_0.3_eV_of_the_valence_band_top_percent": {"Br 4p": 50, "Po 6p": 27, "Sb 5s": 15, "Sb 5p": 6, "the rest": 2}, "shares_within_0.3_eV_of_the_conduction_band_bottom_percent": {"Sb 5p": 64, "Br 4p": 16, "Po 6p": 10, "Sb 5s": 1, "the rest": 9}, "shares_of_the_highest_filled_state_percent": {"Br 4p": 50, "Po 6p": 29, "Sb 5s": 15, "Sb 5p": 4, "the rest": 2}, "shares_of_the_lowest_empty_state_percent": {"Sb 5p": 65, "Br 4p": 12, "Po 6p": 9, "Sb 5s": 1, "the rest": 14}}, "structure": {"cell": {"a": 12.916, "b": 8.191, "c": 9.655, "beta": 132.51}, "sites": [["Sb", "2a", 0, 0, 0], ["Sb", "4b", 0.2344, 0.2523, 0.5066], ["Po", "2a", 0.9649, 0, 0.6618], ["Br", "2a", -0.0022, 0, 0.3235], ["Br", "2a", 0.4364, 0, 0.6628], ["Br", "2a", 0.5298, 0, 0.3392], ["Br", "4b", 0.1919, 0.2388, 0.1555], ["Br", "4b", 0.2687, 0.2495, 0.8136]], "relaxed_in": "r²SCAN+rVV10", "starting_structure": "a guess, made by putting other elements into another crystal's structure, with its cell estimated from like compounds, by learned potentials and a fit to DFT's volumes"}, "ground_state": {"method": "r²SCAN+rVV10", "program": "our DFT code", "energy_above_hull_meV_per_atom": 36, "magnetic_order": "none"}, "notes_on_the_results": {"notes": ["Part of Sb 5p lies far down, among the s bands, which pull its lower mark down to −11.2 eV, and can pull its centre too, which comes out at −4.13 eV, so neither is given as a value."]}, "run_times": {"this_property": ["Our DFT code, r²SCAN+rVV10 single point with density of states (11 atoms, 4×4×4 k-mesh, 9×9×9 k-mesh for the density of states): 70 s on 16 vCPUs (Intel Xeon)."]}}